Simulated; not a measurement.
{"formula": "Sn4As3", "space_group": "R-3m", "property": "the optical frequencies, with the atoms that move in each", "method": {"name": "lattice dynamics at Γ, starting from the crystal as relaxed in AM05", "program": "VASP 6.6.1", "run_in": "AM05", "as_run": ["VASP calculated the vibrations at Γ from displacements in AM05, for the relaxed crystal."], "in_general": "The harmonic frequencies at the zone centre of the primitive cell are calculated in the ground state's own method and magnetic order, for a metal or an insulator. They leave out the longitudinal shift, anharmonicity and the rest of the zone, so they can't show that a crystal is stable. Against 15 or more crystals' measurements, r²SCAN's and HSE06's highest frequency was typically 2 or 3% off, more if soft. Our DFT code gives the force constants, or VASP the forces on displaced atoms, from which our own scripts take them. The scripts impose the crystal's symmetry and the acoustic sum rule, and find the modes."}, "notes": ["VASP calculated the vibrations at Γ from displacements in AM05, for the relaxed crystal."], "values": {"lowest_optical_vibration_at_Γ_in_cm⁻¹": 53, "highest_vibration_at_Γ_without_the_longitudinal_shift_in_cm⁻¹": 165}, "structure": {"cell": {"a": 4.08, "c": 35.889}, "sites": [["Sn", "6c", 0, 0, 0.1358], ["Sn", "6c", 0, 0, 0.2887], ["As", "3a", 0, 0, 0], ["As", "6c", 0, 0, 0.4293]], "relaxed_in": "AM05", "starting_structure": "a calculated one from the Materials Project"}, "notes_on_the_results": {"notes": ["Optical vibrations at Γ in cm⁻¹, each with the element that has the largest share of its kinetic energy: 53 (×2, 80% Sn), 56 (×2, 74% Sn), 77 (73% Sn), 82 (64% Sn), 87 (×2, 93% Sn), 114 (74% As), 115 (×2, 75% As), 132 (79% Sn), 139 (×2, 66% As), 153 (×2, 73% As), 155 (57% Sn), 165 (67% As).", "Each element's frequency in cm⁻¹, if one of its atoms moved in every primitive cell, all in step, with the other atoms held, as a root mean square over sites and directions: Sn 93 and As 120. The root mean square of all the frequencies at Γ, with the three acoustic ones as zero, is 105 cm⁻¹."]}, "run_times": {"this_calculation": ["VASP, AM05 forces in one displaced cell for Γ phonons, 7 runs (7 atoms, 675 k-points): 2.5 to 5.7 min each on 16 vCPUs, summing to 30 min."]}}